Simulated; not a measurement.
{"formula": "ScWO4", "space_group": "Cmmm", "property": "magnetic ordering temperature, exchange couplings and magnons", "method": {"name": "r²SCAN+U (U = 3 eV on W) fit to collinear orders' energies, with a classical Monte Carlo", "program": "The DFT code and UppASD 6.0.2", "known_error": "On oxides and fluorides with a U it was mostly too low, and came within a quarter of the measured ordering temperature for 7 of 9 in our first test but only 1 of 11 in a second, where it gave 0.1 to 2 times the measured one, and it was far too high for a ferromagnetic iodide."}, "notes": ["These values belong to the calculated collinear order, which may well not be the real one, and another order would have others.", "The couplings are from the energies of collinear orders, with the relaxed crystal held. 20 runs were made, in cells of up to 24 atoms. The k-meshes have 32 to 72 points.", "The model leaves out anisotropy, which can hold a collinear order against a small gain.", "The Curie–Weiss temperature is much rougher than an ordering temperature, and can have the wrong sign where couplings compete.", "A coupling's neighbours are the number of such pairs that an atom of its first site has, on average.", "With the same couplings, quantum spins S would have mean-field and Curie–Weiss temperatures (S + 1)/S times as large as these classical ones.", "With a U the couplings and magnons may still be too strong. Classical spins order too low, which can hide that in the temperature.", "The values leave out spin–orbit coupling.", "The remaining notes are on the crystal's structure and ground state.", "The gap in r²SCAN+U may be too narrow, but a U on Mo or W can also open a gap in a crystal that is really a metal.", "The magnetic orders were compared without spin–orbit coupling, which is strong on W, and can change which is lowest.", "r²SCAN+U can choose the wrong magnetic order, or give one to a crystal that really has none.", "A U can give moments to a compound with one d electron that really has none, as it does the metal SrVO₃, and VO₂, whose ions really pair."], "caution": "Some of these results are doubtful; see the notes after them.", "structure": {"cell": {"a": 6.546, "b": 6.709, "c": 3.197}, "sites": [["Sc", "2a", 0, 0, 0], ["W", "2c", 0.5, 0, 0.5], ["O", "4h", 0.2096, 0, 0.5], ["O", "4i", 0, 0.3135, 0]], "relaxed_in": "r²SCAN+U (U = 3 eV on W)", "starting_structure": "a calculated one, made by putting other elements into a structure from the Materials Project or the Crystallography Open Database and relaxing it with the learned potential PET-OMat"}, "values": {"neel_temperature_K": null, "mean_field_temperature_K": null, "curie_weiss_temperature_K": 53, "model_keeps_the_order": false, "magnon_bandwidth_meV": null, "mean_spins_with_what_they_induce_μB": {"W": 1.0}, "chief_couplings": [{"pair": "W–W", "distance_Å": 3.2, "neighbours": 2, "spins": "parallel", "J_meV": 11.1}, {"pair": "W–W", "distance_Å": 4.69, "neighbours": 4, "spins": "half opposed", "J_meV": -0.04}, {"pair": "W–W", "distance_Å": 6.39, "neighbours": 2, "spins": "parallel", "J_meV": -3.4}, {"pair": "W–W", "distance_Å": 6.71, "neighbours": 2, "spins": "opposed", "J_meV": -0.8}]}, "ground_state": {"method": "r²SCAN+U", "program": "dft", "energy_above_hull_meV_per_atom": 0, "magnetic_order": "antiferromagnetic"}, "notes_on_the_results": {"notes": ["They are fitted to E = −Σ J e·e over pairs of unit vectors, so a positive J favours parallel spins. There are 7 couplings, out to 7.3 Å, which take in those of longer bonds. Of the couplings, 3 are too small to tell from none, and taken as none. The fit misses the energies by 0.05 meV per spin, where those energies span 24 meV per spin.", "All of one atom's couplings add up to: W +17.2 meV. In such a sum each counts as positive where it favours this order. In the model, parallel spins lie 1.7 meV per spin above this order, with the structure held.", "Cooled in UppASD, the model ends in a spiral or canted state, 0.21 meV per spin below this order. That gain is 2.3% of the cooled state's energy. In that state the W–W pairs at 3.20 Å that are parallel in this order have a mean cosine of +0.81, and the W–W pairs at 6.39 Å that are parallel in this order have a mean cosine of +0.31.", "In a classical Monte Carlo (UppASD) the cooled state orders at 6.2 K, against 68 K in mean field. Since that state isn't the collinear order that was calculated, neither of its temperatures is given as a value. In two directions or three the order has next to no stiffness against a slow twist, since its couplings are weak there, or cancel. The Monte Carlo's figure then rests on what little holds the order together, and on the shape of the sample that was simulated, so it isn't given as a value. Whether and where the real crystal orders would also depend on quantum fluctuations and on the anisotropy, which is left out.", "The remaining notes are on the crystal's structure and ground state.", "A U works against bonds between atoms of Mo or W, and favours moments in their place: in our tests with r²SCAN, it removed the pairs of MoO₂'s measured structure, and took the real La₂Mo₂O₇ from 9 to 67 meV per atom above the hull. Here such atoms have moments and lie near enough to bond, so those moments, the structure and any gap may be false, and the crystal may seem more stable than it is."]}, "run_times": {"this_property": ["r²SCAN+U single point, 20 runs (spin-polarised): from 8 s (12 atoms, 72 k-points) to 48 s (24 atoms, 36 k-points) on 4 vCPUs, summing to 7.8 min.", "UppASD, classical Heisenberg Monte Carlo temperature scan with the model's ground state (4 spins and 20 couplings per cell, supercells of some thousands of spins): 75 s on 16 vCPUs (AMD EPYC).", "Together these used 51 vCPU-minutes."]}}